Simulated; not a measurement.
{"formula": "YAuSn", "space_group": "P6_3mc", "property": "surface energy and work function", "of": {"face": "(1 0 -1 0)", "termination": "half a plane of Y, with AuSn at 1.35 Å beneath it as cut"}, "method": {"name": "r²SCAN on a slab", "program": "dft", "known_error": "In our r²SCAN tests, work functions were 0.2 eV too low on average and up to 0.7 (37 faces of 16 crystals), and five elements' mean surface energies within 21% of measurement; compounds' are untested."}, "notes": ["The surface stress is rough: in our test on one face of a metal, it went from 0.8 to 1.9 N/m with the mesh and the thickness.", "The cut leaves half of one plane on each side, and a face that ends in a whole plane can have very different values.", "The cut breaks 17.2 Y–Au (2.98 to 3.65 Å), 17.2 Y–Sn (3.18 to 3.39 Å), 5.7 Au–Sn (2.81 Å) and 5.7 Y–Y (3.74 Å) bonds per nm², for the two new faces together.", "The slab is bare and stoichiometric. A learned potential (PET-OMat) chose its cut and starting positions, from which r²SCAN relaxed it. A reconstruction may have been missed, and no other thickness was tried.", "The values leave out spin–orbit coupling.", "The remaining notes are on the crystal's structure and ground state.", "A real form can lie above another if it is made at high pressure or temperature. DFT can also misrank two forms, as r²SCAN puts rutile above anatase, and hcp Co above bcc."], "structure": {"cell": {"a": 4.669, "c": 7.481}, "sites": [["Y", "2a", 0, 0, 0], ["Au", "2b", "1/3", "2/3", 0.1712], ["Sn", "2b", "1/3", "2/3", 0.775]], "relaxed_in": "r²SCAN", "starting_structure": "a measured one from the Crystallography Open Database", "slab": {"atoms": 24, "thickness_A": 16.2, "surface_cell": {"a": 4.67, "b": 7.48, "gamma": 90.0}}}, "values": {"surface_energy_J_per_m2": 1.36, "work_function_eV": 2.74, "tensile_surface_stress_averaged_over_directions_N_per_m": 0.0, "outer_atoms_move_out_from_slab_middle_A": {"Y": -0.56}}, "ground_state": {"method": "r²SCAN", "program": "dft", "energy_above_hull_meV_per_atom": 51, "magnetic_order": "none"}, "notes_on_the_results": {"notes": ["Another cut of this face gives 1.39 J/m².", "The remaining notes are on the crystal's structure and ground state.", "The crystal lies 51 meV per atom above another structure of this formula, one built by analogy with a form of HoAuSn, in space group F-43m."]}, "run_times": {"this_property": ["The learned potential PET-OMat, first guess at the structure, which DFT may not use (6 atoms): 9 s on 4 vCPUs (Intel Xeon).", "The learned potential PET-OMat, screening and relaxations of candidate slabs, 3 runs (at most 112 atoms): from 27 s (1 face) to 4.5 min (12 faces) on 16 vCPUs, summing to 6.0 min.", "r²SCAN relaxation in a fixed cell, 6 runs (cell with vacuum): from 13 s (12 atoms, 64 k-points, 4 steps) to 4.9 min (60 atoms, 16 k-points, 7 steps) on 16 vCPUs (AMD EPYC), summing to 11 min.", "r²SCAN single point, 7 runs: from 31 s (12 atoms, 756 k-points) to 3.2 min (60 atoms, 30 k-points, cell with vacuum) on 16 vCPUs (AMD EPYC), summing to 10 min.", "r²SCAN single point, 4 runs: from 26 s (6 atoms, 1,296 k-points) to 1.9 min (6 atoms, 1,632 k-points) on 4 vCPUs (AMD EPYC), summing to 4.7 min.", "Together these used 7.6 vCPU-hours.", "These runs were for 6 cuts of its faces together."]}}